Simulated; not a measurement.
{"formula": "RhTiTe4", "space_group": "C2/m", "property": "optical response and colour of a metal", "method": {"name": "r²SCAN+rVV10", "program": "dft", "known_error": "In our tests on 21 metals, its reflectance near 633 nm missed the measured one by 4 percentage points in the median, but by 19 to 28 in copper, TiN and AuAl₂, and in an earlier test by 38 in VN."}, "notes": ["The spectrum is that of independent particles, without local fields or spin–orbit coupling. The free electrons' damping isn't calculated, but taken as 0.1 eV. The transitions between bands are smeared by 0.1 eV, and their lifetimes, which would smooth peaks and dips, are left out.", "A reflectance is a flat surface's at normal incidence, and the colour is that of its mirror reflection in daylight. They and ε are means over polarisations. The film is free-standing and has that mean ε, and the sunlight is AM1.5G. The sphere is far smaller than the wavelength, and a value for a range is a mean over photon energy. The dip is the lowest clear local minimum from 390 to 750 nm, and its place is only rough.", "Local fields would change ε most for light polarised perpendicular to its layers.", "The lowest plasmon is taken as the first energy at which ε₁ rises through zero with an ε₂ under 2, or under 5 if that zero is sharp. The strongest peak of energy loss can lie far higher. Over 8 eV ε₁ often grazes zero, so the plasmon can be many eV wide, and another zero could have counted. Its energy hasn't been tested against measurement."], "values": {"unscreened_plasma_energy_of_free_electrons_eV": 2.75, "least_unscreened_plasma_energy_over_polarisations_eV": 1.06, "polarisation_of_plasmon_and_onset": "in the direction in which the crystal conducts best", "lowest_plasmon_eV": 17.88, "interband_onset_eV": null, "reflectance_percent": {"450 nm": 48, "550 nm": 42, "633 nm": 45, "650 nm": 45}, "permittivity_at_633_nm": {"ε1": 7.1, "ε2": 16}, "dip_in_reflectance": {"wavelength_nm": 520, "reflectance_percent": 42}, "interband_ε2": {"0.5 eV": 11, "0.75 eV": 11, "1 eV": 11, "1.25 eV": 14, "1.5 eV": 16, "2 eV": 16, "3 eV": 13, "5 eV": 6.5}, "colour_CIELAB": {"L*": 72, "a*": 5, "b*": -4, "C*": 6}, "sunlight_absorbed_by_an_opaque_piece_percent": 55, "daylight_through_a_10_nm_film_percent": 31, "width_of_hyperbolic_range_eV": 0.24, "absorption_of_a_small_sphere_in_water_um2_per_um3": {"400 to 700 nm": 13, "700 to 1350 nm": 4.4}, "mean_interband_ε2_from_800_to_2500_nm": 13}, "structure": {"cell": {"a": 13.809, "b": 3.773, "c": 6.201, "beta": 98.44}, "sites": [["Rh", "2a", 0, 0, 0], ["Ti", "2d", 0, 0.5, 0.5], ["Te", "4i", 0.1264, 0, 0.3739], ["Te", "4i", 0.379, 0, 0.1095]], "relaxed_in": "r²SCAN+rVV10", "starting_structure": "a calculated one from the Alexandria database"}, "ground_state": {"method": "r²SCAN+rVV10", "program": "dft", "energy_above_hull_meV_per_atom": 76, "magnetic_order": "none"}, "notes_on_the_results": {"notes": ["The free electrons' plasma energy is 2.75 eV (3.8 along b, 2.6 along c and 1.1 perpendicular to the bc plane). The plasmon is given for light polarised in the direction in which the crystal conducts best. That polarisation's ε₁ first rises through zero at 0.84 eV, but with an ε₂ of 9.4 that is too damped to count as a plasmon. The lowest zero that is sharp, or has little loss, is the plasmon at 17.88 eV.", "Up to 8 eV, the mean ε₂ of the transitions between bands has local peaks of 17 at 1.5 eV and 16 at 2.7 eV. For light polarised in the direction in which the crystal conducts best, the ε₂ of the transitions between bands is already over 1 at 0.3 eV, the lowest energy that is looked at, so no onset is given. A clear window, in which it stays under 1 just above the plasmon, is looked for only where the plasmon lies under 5 eV.", "At 633 nm, by axis, ε is 3.2 + 22i at 3° from c, 7.1 + 16i along b and 11 + 10i nearly perpendicular to the bc plane. Depending on the polarisation, the reflectance runs from 38 to 53%, a contrast of 16 points by the unrounded values.", "The absorption of a small sphere of it in water has no strong, clear peak between 0.5 and 5 eV, but rises to 75 μm² per μm³ by 5 eV. The sphere's plasmon needs ε₁ near −3.5 and a small ε₂.", "From 0.48 eV to 0.72 eV the crystal is hyperbolic: ε₁ is negative for one polarisation and positive for another, and in both larger in size than ε₂. The loss matters least at 0.54 eV, where ε is −34 + 20i along b and 8.8 + 4.9i at 22° from a. Its lower end is set by the positive ε₁, and just beyond it ε is 6.8 + 7.7i at 34° from a. Its upper end is set by the negative ε₁, and just beyond it ε is −10 + 11i along b."]}, "run_times": {"this_property": ["r²SCAN+rVV10 single point with independent-particle optics (6 atoms, 432 k-points, 102 bands, k·p interpolation between the k-points): 33 s on 16 vCPUs (AMD EPYC)."]}}